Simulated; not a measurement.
{"formula": "MgZrAu2", "space_group": "P4/mmm", "property": "Bader charges", "method": {"name": "r²SCAN, with Bader's analysis of the density", "program": "our DFT code", "known_error": "In our tests on over 100 crystals, our DFT code's and VASP's mean charges of an element differed by 0.01 e in the median, and by about 0.3 e at most, in perchlorates, where our DFT code's match a calculation with all the electrons."}, "notes": ["A Bader charge is not an oxidation state: in a salt it's usually smaller, and in an alloy it also counts how the atoms share the space.", "Our own script averages the atoms' charges, and gives any maximum of the density on a bond between two like atoms of a non-metal or metalloid to those atoms.", "Electrons between the atoms, as in an electride, count as an atom's unless the density has a maximum there.", "The values leave out spin–orbit coupling.", "The remaining notes are on the crystal's structure and ground state.", "r²SCAN can give a metal moments that are too large, or that the real one lacks, and can choose the wrong order."], "caution": "The crystal's structure or ground state is in some doubt; see the notes after the results.", "values": {"mean_charges_e": {"Mg": 1.6, "Zr": 1.56, "Au": -1.58}, "mean_basin_volumes_Å3": {"Mg": 5.8, "Zr": 14.6, "Au": 27.1}}, "structure": {"cell": {"a": 3.209, "c": 7.237}, "sites": [["Mg", "1a", 0, 0, 0], ["Zr", "1b", 0, 0, 0.5], ["Au", "2h", 0.5, 0.5, 0.2361]], "relaxed_in": "r²SCAN", "starting_structure": "a calculated one from the Open Quantum Materials Database"}, "ground_state": {"method": "r²SCAN", "program": "our DFT code", "energy_above_hull_meV_per_atom": 50, "magnetic_order": "ferromagnetic", "kind_of_order_is_decided_in_this_method": false}, "notes_on_the_results": {"notes": ["The remaining notes are on the crystal's structure and ground state.", "The crystal lies 50 meV per atom above another structure of this formula, one from the Materials Project in space group Fm-3m.", "The magnetic order is undecided, since the lowest states are too close to rank with confidence."]}, "run_times": {"this_property": ["Our DFT code, r²SCAN single point with Bader charges (4 atoms, 3,072 k-points, spin-polarised): 1.9 min on 4 vCPUs (Intel Xeon)."]}}